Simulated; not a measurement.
{"formula": "C3H6MnN4O4", "space_group": "Pca2_1", "property": "surface energy and band edges", "of": {"face": "(1 0 0)", "termination": "half a plane of H2N2, with N (out of CHN2) at 0.43 Å, half a plane of C4O2 at 1.02 Å, CHN (out of CHN2) at 1.64 Å, half a plane of H2N2 at 2.04 Å and H at 2.58 Å beneath it as cut"}, "method": {"name": "r²SCAN+rVV10 on a slab", "program": "dft"}, "notes": ["The cut isn't flat, but goes round some atoms.", "The cut breaks 2.9 Mn–N (2.23 Å) and 2.9 Mn–O (2.13 Å) bonds per nm², besides 2.9 H···N (1.72 Å) hydrogen bonds, for the two new faces together.", "The slab is bare and stoichiometric. A learned potential (PET-OMat) chose its cut and starting positions, from which r²SCAN+rVV10 relaxed it.", "The remaining notes are on the crystal's structure and ground state.", "Without a U, the gap in r²SCAN+rVV10 of a compound with moments on an open d shell can be several times too narrow.", "r²SCAN+rVV10 can choose the wrong magnetic order, or give one to a crystal that really has none."], "caution": "Some of these results are doubtful; see the notes after them.", "values": {"surface_energy_J_per_m2": null, "ionisation_energy_eV": null, "electron_affinity_eV": null}, "structure": {"cell": {"a": 9.741, "b": 8.371, "c": 8.108}, "sites": [["Mn", "4a", 0.0617, 0.2474, 0], ["C", "4a", 0.1849, 0.9913, 0.4661], ["C", "4a", 0.2477, 0.7021, 0.423], ["C", "4a", 0.2496, 0.8667, 0.855], ["O", "4a", 0.0442, 0.2464, 0.7287], ["O", "4a", 0.0657, 0.9675, 0.5217], ["O", "4a", 0.0718, 0.2669, 0.2626], ["O", "4a", 0.2506, 0.1179, 0.4949], ["N", "4a", 0.1413, 0.632, 0.4984], ["N", "4a", 0.1465, 0.6021, 0.9146], ["N", "4a", 0.1836, 0.4852, 0.5371], ["N", "4a", 0.1899, 0.468, 0.986], ["H", "4a", 0.0018, 0.3299, 0.3241], ["H", "4a", 0.0546, 0.1497, 0.6622], ["H", "4a", 0.0903, 0.3306, 0.6645], ["H", "4a", 0.1486, 0.2498, 0.3362], ["H", "4a", 0.1442, 0.8998, 0.8265], ["H", "4a", 0.1907, 0.8682, 0.2403]], "relaxed_in": "r²SCAN+rVV10", "starting_structure": "a measured one from the Crystallography Open Database", "slab": {"atoms": 144, "thickness_A": 19.5, "surface_cell": {"a": 8.11, "b": 8.37, "gamma": 90.0}}}, "ground_state": {"method": "r²SCAN+rVV10", "program": "dft", "energy_above_hull_meV_per_atom": 175, "magnetic_order": "antiferromagnetic"}, "notes_on_the_results": {"notes": ["Those differ slightly, which adds to the error of any difference between the runs, and can by itself fail a check.", "More than 3.5 Å below the face, neighbouring atoms move 0.7 Å against each other as the slab relaxes, so it may no longer be a piece of this crystal. So its figures are unreliable, and none is given as a value.", "The remaining notes are on the crystal's structure and ground state.", "In rougher runs, whose k-points may differ, another magnetic order lies only 2.5 meV per Mn above the one that is given, and has a gap in r²SCAN+rVV10 that is about 0.3 eV narrower."], "on_the_method": {"known_error": "None applies, since it gives no value."}}, "run_times": {"this_property": ["The learned potential PET-OMat, first guess at the structure, which DFT may not use (72 atoms): 21 s on 4 vCPUs (Intel Xeon).", "The learned potential PET-OMat, screening and relaxations of candidate slabs, 8 runs: from 8 s (at most 96 atoms) to 18 min (at most 200 atoms, 6 faces) on 16 vCPUs (AMD EPYC), summing to 47 min.", "r²SCAN+rVV10 relaxation in a fixed cell, 7 runs (4 k-points, spin-polarised, cell with vacuum): from 3.6 min (216 atoms, 8 steps) to 6.4 min (144 atoms, 21 steps) on 16 vCPUs (Intel Xeon), summing to 35 min.", "r²SCAN+rVV10 single point, 16 runs (spin-polarised): from 30 s (72 atoms, 3×3×3 k-mesh) to 11 min (216 atoms, 9 k-points, cell with vacuum) on 16 vCPUs (Intel Xeon), summing to 44 min.", "r²SCAN+rVV10 single point (216 atoms, 42 k-points, spin-polarised, cell with vacuum): 30 min on 32 vCPUs (Intel Xeon).", "r²SCAN+rVV10 single point with band energies, 4 runs (spin-polarised): from 31 s (72 atoms, 3×3×3 k-mesh, bands at 1 k-point) to 12 min (216 atoms, 6 k-points, bands at 17 k-points, cell with vacuum) on 16 vCPUs (Intel Xeon), summing to 32 min.", "HSE06 single point with band energies (72 atoms, 3×3×3 k-mesh, bands at 3 k-points, spin-polarised): 3.2 min on 32 vCPUs (Intel Xeon).", "HSE06 single point, 3 runs (144 atoms, spin-polarised, cell with vacuum): from 6.2 min (2 k-points) to 8.7 min (4 k-points) on 16 vCPUs (Intel Xeon), summing to 22 min.", "r²SCAN+rVV10 single point (216 atoms, 9 k-points, spin-polarised, cell with vacuum): 88 min on 16 vCPUs (Intel Xeon).", "r²SCAN+rVV10 single point (216 atoms, 42 k-points, spin-polarised, cell with vacuum): 55 min on 32 vCPUs (Intel Xeon).", "Together these used 118 vCPU-hours.", "These runs were for 6 cuts of its faces together."]}}